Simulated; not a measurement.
{"formula": "Ba2TaNbO6", "space_group": "Fm-3m", "property": "Bader charges", "method": {"name": "r²SCAN, with Bader's analysis of the density", "program": "our DFT code", "known_error": "In our tests on over 100 crystals, our DFT code's and VASP's mean charges of an element differed by 0.01 e in the median, and by about 0.3 e at most, in perchlorates, where our DFT code's match a calculation with all the electrons."}, "notes": ["A Bader charge is not an oxidation state: in a salt it's usually smaller, and in an alloy it also counts how the atoms share the space.", "Our own script averages the atoms' charges, and gives any maximum of the density on a bond between two like atoms of a non-metal or metalloid to those atoms.", "Electrons between the atoms, as in an electride, count as an atom's unless the density has a maximum there.", "The values leave out spin–orbit coupling.", "The remaining notes are on the crystal's structure and ground state.", "Without a U, r²SCAN can turn an insulating oxide or halide with moments into a metal.", "r²SCAN can give a metal moments that are too large, or that the real one lacks, and can choose the wrong order."], "caution": "The crystal's structure or ground state is in some doubt; see the notes after the results.", "structure": {"cell": {"a": 8.198}, "sites": [["Ba", "8c", 0.25, 0.25, 0.25], ["Ta", "4a", 0, 0, 0], ["Nb", "4b", 0.5, 0.5, 0.5], ["O", "24e", 0.2474, 0, 0]], "relaxed_in": "r²SCAN", "starting_structure": "a calculated one from the Alexandria database"}, "values": {"mean_charges_e": {"Ba": 1.56, "Ta": 2.69, "Nb": 2.36, "O": -1.36}, "mean_basin_volumes_Å3": {"Ba": 21.3, "Ta": 9.7, "Nb": 10.4, "O": 12.5}}, "ground_state": {"method": "r²SCAN", "program": "our DFT code", "energy_above_hull_meV_per_atom": 18, "magnetic_order": "antiferromagnetic", "kind_of_order_is_decided_in_this_method": false}, "notes_on_the_results": {"notes": ["The remaining notes are on the crystal's structure and ground state.", "The magnetic order is undecided, since the lowest states are too close to rank with confidence."]}, "run_times": {"this_property": ["Our DFT code, r²SCAN single point with Bader charges (20 atoms, 432 k-points, spin-polarised): 65 s on 16 vCPUs (AMD EPYC)."]}}